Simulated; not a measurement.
{"formula": "Pd7Ag4Au", "space_group": "P-1", "property": "electric field gradients and quadrupole couplings", "method": {"name": "r²SCAN", "program": "our DFT code", "known_error": "These runs use's own PAW data, which differ from the ground state's."}, "notes": ["The gradients are for atoms at rest. Vzz is the tensor's principal value of largest size. A coupling is the size of eQVzz/h, for the isotope's tabulated quadrupole moment Q (Stone, IAEA, INDC(NDS)-0833, 2021). A site's number counts its element's sites in the structure's order.", "Spin–orbit coupling is left out, which can move the gradients at and beside Au. In our tests it moved some heavy elements' by next to nothing, and Bi's in Bi₂Se₃ by over half."], "caution": "Some of these results are doubtful; see the notes after them.", "values": {"sites": {"Pd1": {"Vzz_1e21_V_per_m2": 1.65, "asymmetry": 0.78, "isotope": "105Pd", "quadrupole_coupling_size_MHz": 26.3, "highest_NQR_line_MHz": 7.22}, "Pd2": {"Vzz_1e21_V_per_m2": -1.48, "asymmetry": 0.26, "isotope": "105Pd", "quadrupole_coupling_size_MHz": 23.7, "highest_NQR_line_MHz": 7.01}, "Pd3": {"Vzz_1e21_V_per_m2": -0.93, "asymmetry": 0.35, "isotope": "105Pd", "quadrupole_coupling_size_MHz": 14.8, "highest_NQR_line_MHz": 4.34}, "Pd4": {"Vzz_1e21_V_per_m2": -1.65, "asymmetry": 0.93, "isotope": "105Pd", "quadrupole_coupling_size_MHz": 26.3, "highest_NQR_line_MHz": 7.03}, "Ag1": {"Vzz_1e21_V_per_m2": 1.44, "asymmetry": 0.98}, "Ag2": {"Vzz_1e21_V_per_m2": 1.17, "asymmetry": 0.78}, "Au": {"Vzz_1e21_V_per_m2": 3.54, "asymmetry": 0.43, "Vzz_axis": "towards a neighbouring Ag", "isotope": "197Au", "quadrupole_coupling_size_MHz": 46.9, "highest_NQR_line_MHz": 24.1}}}, "structure": {"cell": {"a": 4.88, "b": 5.616, "c": 7.136, "alpha": 90.1, "beta": 103.1, "gamma": 90.06}, "sites": [["Pd", "1a", 0, 0, 0], ["Pd", "2i", 0.2177, 0.5001, 0.6666], ["Pd", "2i", 0.2785, 0.2545, 0.3324], ["Pd", "2i", 0.4982, 0.25, 0.0028], ["Ag", "2i", 0.2223, 0.9992, 0.6691], ["Ag", "2i", 0.2832, 0.7506, 0.3346], ["Au", "1c", 0, 0.5, 0]], "relaxed_in": "r²SCAN", "starting_structure": "a calculated one from the Alexandria database"}, "ground_state": {"method": "r²SCAN", "program": "our DFT code", "energy_above_hull_meV_per_atom": 16, "magnetic_order": "none"}, "notes_on_the_results": {"notes": ["At Au, a coarser mesh of k-points changes the gradient by 10%.", "By Löwdin's projections in our DFT code, Au's d orbitals hold 9.73 electrons, and dxy + dx²−y² − (dxz + dyz)/2 − dz² is −0.01, with z along the axis of Vzz. These counts move charge from anions to cations, so they compare only between sites with like neighbours, and to about 0.03 electron. A positive imbalance makes Vzz more positive, but uneven p orbitals, which aren't counted, often outweigh it.", "The gradient at Pd1, Pd2, Pd3 and Pd4 is what is left of large parts that cancel. In our repeats of gradients over 0.3 × 10²¹ V/m² that passed our other checks, our DFT code's and VASP's sizes differed by over a quarter at 3 of 36 sites of Pd.", "The gradient at Au is less sure than the known error says. Those of linear gold(I) were 11 to 38% too small, and those of square-planar gold(III) up to 1.9 mm/s off, most of all where the measured one is near zero.", "At Pd1, Pd2, Pd3, Pd4, Ag1 and Ag2, a coarser mesh of k-points may change the gradient by up to a quarter, or by 0.04 × 10²¹ V/m² where it is small.", "Where the asymmetry is near 1, Vzz's sign and axis say little."]}, "run_times": {"this_property": ["Our DFT code, r²SCAN single point with electric field gradients (12 atoms, 980 k-points): 1.7 min on 16 vCPUs (Intel Xeon).", "Our DFT code, r²SCAN single point with electric field gradients on a coarser k-mesh as a check (12 atoms, 480 k-points): 41 s on 16 vCPUs (Intel Xeon).", "Our DFT code, r²SCAN single point (12 atoms, 480 k-points): 58 s on 16 vCPUs (Intel Xeon).", "Together these used 53 vCPU-minutes."]}}